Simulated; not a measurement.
{"formula": "Ta3Si", "space_group": "P4_2/n", "property": "core-level shift in X-ray photoemission", "of": {"line": "Si 2p", "reference": "silicon, in space group 227"}, "method": {"name": "r²SCAN without spin–orbit coupling, with a core electron lifted to the Fermi level on one atom in a supercell of 64 atoms, and the valence electrons relaxed (ΔSCF). Our own script subtracts the reference crystal's result", "program": "VASP 6.6.1, with our DFT code and pydefect 0.10.1 for a charged supercell's images", "known_error": "In our tests on 43 lines of metals it missed the measured shifts by 0.3 eV on average, and Pd's and Pt's in intermetallics were about 0.6 too high."}, "notes": ["The reference is counted from its valence band's top, so the shift is higher than it would be from its Fermi level, by up to its gap. The reference's hole is corrected for its periodic images, and that is subtracted with it.", "A positive shift is a higher binding energy than the reference's. The initial-state part is from the level's depth in the ground state, and the screening part is positive where the hole is screened less well than in the reference. Satellites, vibrations and surfaces are left out.", "The level's depth is from the crystal's own cell, and the screening part from two runs of the supercell with the same settings, with the hole and without. There the hole's atom is a species of its own, and the others may have softer PAW files.", "The reference was calculated at its measured structure."], "caution": "The crystal's structure or ground state is in some doubt; see the notes after the results.", "values": {"binding_energy_from_the_fermi_level_eV": 98.28, "binding_energy_shift_eV": -0.51, "initial_state_part_eV": -0.39, "screening_part_eV": -0.11, "counted_from": "the Fermi level", "reference_counted_from": "the valence band's top"}, "structure": {"origin_choice": 2, "cell": {"a": 10.168, "c": 5.194}, "sites": [["Ta", "8g", 0.0364, 0.563, 0.2357], ["Ta", "8g", 0.104, 0.2312, 0.0244], ["Ta", "8g", 0.1495, 0.6641, 0.7188], ["Si", "8g", 0.045, 0.2194, 0.5308]], "relaxed_in": "r²SCAN", "starting_structure": "a calculated one from the Materials Project"}, "ground_state": {"method": "r²SCAN", "program": "our DFT code", "energy_above_hull_meV_per_atom": 0, "magnetic_order": "none"}, "notes_on_the_results": {"notes": ["The remaining notes are on the crystal's structure and ground state.", "Learned potentials relaxed some other structures of this formula and put them higher, and DFT didn't calculate them, so one may still be lower."]}, "run_times": {"this_property": ["Our DFT code, r²SCAN DFPT permittivity and Born charges with their ground state (2 atoms, 9×9×9 k-mesh, 9×9×9 k-mesh for the density and further k-points of its own for the field's response): 3 s on 4 vCPUs (AMD EPYC).", "pydefect, image-charge correction: 2 s on 4 vCPUs (AMD EPYC).", "Its runs, timed or not, include those on its reference."]}}